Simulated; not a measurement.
{"formula": "RaMnF6", "space_group": "R-3m", "property": "refractive index and optical absorption", "method": {"name": "r²SCAN+U by independent particles, moved to HSE06's gap, without excitons, local fields, phonons or spin–orbit coupling", "program": "dft", "known_error": "We have no test on magnets, and in our tests on 54 other crystals with direct gaps over 1.2 eV, it missed the refractive index measured below the gap by 3% on average."}, "notes": ["In a magnet one shift for all transitions is crude, and those within an ion's own shell, which colour many such crystals, are missing.", "The onsets share the error of HSE06's gap. In our tests on 44 magnetic insulators of 3d metals, HSE06 missed the measured gap, mostly an edge of absorption, by 0.7 eV on average, and was usually too wide.", "Coordinates of k are in the reciprocal axes of the conventional cell.", "The remaining notes are on the crystal's structure and ground state.", "Nearly all the compounds of Ra from which the hull is built are copies of like elements' compounds, so a missing competing phase is likelier than usual.", "In our tests on five chlorides and bromides, the gap in r²SCAN with a U was up to 1.5 eV too narrow. We have tested no fluoride, whose gap may be several eV too narrow.", "r²SCAN+U can choose the wrong magnetic order, or give one to a crystal that really has none."], "caution": "The crystal's structure or ground state is in some doubt; see the notes after the results.", "structure": {"cell": {"a": 7.472, "c": 7.243}, "sites": [["Ra", "3a", 0, 0, 0], ["Mn", "3b", 0, 0, 0.5], ["F", "18h", 0.1125, 0.8875, 0.6491]], "relaxed_in": "r²SCAN+U (U = 1.7 eV on Mn)", "starting_structure": "a guess, made by putting other elements into another crystal's structure, with its cell estimated from like compounds, by learned potentials and a fit to DFT's volumes"}, "values": {"refractive_index_at_long_wavelengths": 1.63, "electronic_permittivity": 2.66, "refractive_index_at_589_nm": 1.65, "refractive_index_at_589_nm_by_polarisation": {"across c": 1.65, "along c": 1.67}, "birefringence_at_long_wavelengths": 0.022, "birefringence_at_589_nm": 0.023, "abbe_number": 44, "onset_of_direct_absorption_at_1_per_μm_eV": 5.65, "onset_above_band_gap_eV": 0.29, "onset_of_direct_absorption_at_10_per_μm_eV": 6.29, "direct_absorption_at_589_nm_per_μm": 0, "efficiency_of_an_ideal_solar_cell_0.5_μm_thick_by_direct_absorption_percent": 0.0}, "ground_state": {"method": "r²SCAN+U", "program": "dft", "energy_above_hull_meV_per_atom": 0, "magnetic_order": "ferromagnetic", "kind_of_order_is_decided_in_this_method": false}, "notes_on_the_results": {"notes": ["Every transition is moved up by 1.63 eV, which makes the least direct gap 5.36 eV, as in HSE06. That is also its band gap.", "The transition across r²SCAN+U's least direct gap, at the zone-boundary point k = (0.5, 0.5, 0), is forbidden or nearly so: its Kane energy 2|p|²/m is under 0.01 eV. The first transition at that point whose mean Kane energy is 1 eV or more lies 1.65 eV higher.", "The polarisations' onsets lie close together: their spread, from where one reaches 1 per μm to where all do, is 0.04 eV.", "Up to 12 eV, the mean ε₂, smoothed by 0.1 eV, has peaks of 3.1 at 7.1 eV, 4.7 at 8.2 eV and 2.5 at 9.6 eV.", "The remaining notes are on the crystal's structure and ground state.", "The magnetic order is undecided, since the lowest states are too close to rank with confidence.", "The gap depends on the order: in r²SCAN+U and on the same k-points, another state, with opposed spins and no net moment, has a gap that is 0.19 eV wider."]}, "run_times": {"this_property": ["HSE06 single point with band energies (8 atoms, 54 k-points, bands at 2 k-points, spin-polarised): 38 s on 16 vCPUs (Intel Xeon).", "r²SCAN+U single point with independent-particle optics, 2 runs (8 atoms, 350 k-points, spin-polarised): 60 s (1 k-point for the optics, 25 empty bands) and 14 min (36 empty bands, k·p interpolation between the k-points) on 4 vCPUs (Intel Xeon).", "Together these used 71 vCPU-minutes."]}}